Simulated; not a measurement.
{"formula": "Ba2Pd(OH)6", "space_group": "P2_1/c", "property": "relaxed structure and formation energy", "method": {"name": "r²SCAN", "program": "dft", "known_error": "On oxides and halides in our tests, it missed measured formation enthalpies by 0.07 eV per atom and volumes by 1% on average. Its competing phases and elements may have used any of our builds. Put on one zero, their energies agreed within 0.13 meV per atom in nine of ten, but about one magnetic run in fifty ended in another state."}, "notes": ["A learned potential took the relaxation's first steps, and DFT finished it. No distortion of lower symmetry was looked for, except any that an order of spins or orbitals brings, so the crystal may be unstable against one.", "The hull is built from a list of measured and predicted phases of these elements, in the same method. Most of those were relaxed by a learned potential and then loosely by DFT, which in a few left the potential's cell as it was.", "In our tests the cohesive energies of 22 transition metals missed by 0.4 eV per atom on average, and a compound carries its elements' errors in proportion.", "The formation energy leaves out zero-point energy, which matters with so much hydrogen.", "A label such as O1 counts that element's sites, in the structure's order.", "The formation energy is relative to bcc Ba, fcc Pd (ferromagnetic in r²SCAN, unlike the real metal; the moments lower that metal by about 10 meV per Pd atom), O₂ molecules and H₂ molecules.", "Our list of phases has no other structure of this formula, so none was compared.", "In our tests on compounds of Rh, Ir, Pd, Pt or Au with oxygen or a halogen, the gap in r²SCAN was typically 30 to 50% narrower than HSE06's, which may itself be too wide."], "structure": {"cell": {"a": 6.047, "b": 6.647, "c": 9.95, "beta": 123.28}, "sites": [["Ba", "4e", 0.2942, 0.072, 0.752], ["Pd", "2a", 0, 0, 0], ["O", "4e", 0.1369, 0.0359, 0.2362], ["O", "4e", 0.1763, 0.7263, 0.0384], ["O", "4e", 0.5082, 0.7381, 0.931], ["H", "4e", 0.2639, 0.5731, 0.7988], ["H", "4e", 0.2714, 0.7288, 0.9836], ["H", "4e", 0.3655, 0.1495, 0.4842]], "relaxed_in": "r²SCAN", "before_relaxation": {"source": "a guess, made by putting other elements into another crystal's structure, and relaxing or resizing it with learned potentials", "space_group": "P2_1/c", "cell": {"a": 6.074, "b": 6.698, "c": 9.947, "beta": 123.17}, "sites": [["Ba", "4e", 0.3048, 0.073, 0.7541], ["Pd", "2a", 0, 0, 0], ["O", "4e", 0.1259, 0.0387, 0.234], ["O", "4e", 0.1667, 0.7252, 0.0391], ["O", "4e", 0.4984, 0.732, 0.9301], ["H", "4e", 0.2521, 0.5693, 0.7972], ["H", "4e", 0.2593, 0.7244, 0.9831], ["H", "4e", 0.3726, 0.1471, 0.4841]]}}, "values": {"formation_energy_eV_per_atom": -1.6, "energy_above_hull_meV_per_atom": 0, "cohesive_energy_eV_per_atom": 4.22, "band_gap_eV": 2.65, "gap_is_direct": false, "least_direct_gap_eV": 2.68, "density_g_per_cm3": 4.8, "volume_Å3_per_atom": 11.15, "magnetic_order": "none", "dimensions_of_bonding": 3, "is_polar": false, "nearest_neighbours_Å": {"O–H": 0.97, "Pd–O": 2.03, "Ba–O": 2.69}, "neighbours": {"Ba": "8 O at 2.69 to 3.01 Å [1 more O at 3.45 Å]", "Pd": "4 O (2 at 2.03 and 2 at 2.04 Å) [PdO₄ square]", "O1": "1 H at 0.99 Å, 1 Pd at 2.03 Å and 2 Ba at 2.75 and 2.77 Å", "O2": "1 H at 0.99 Å, 1 Pd at 2.04 Å and 3 Ba (1 at 2.70, 1 at 2.91 and 1 at 3.01 Å)", "O3": "1 H at 0.97 Å and 3 Ba (1 at 2.69, 1 at 2.89 and 1 at 2.97 Å)", "H1": "1 O at 0.99 Å, facing 1 O at 1.73 Å (O–H···O 172°)", "H2": "1 O at 0.99 Å, facing 1 O at 1.77 Å (O–H···O 167°)", "H3": "1 O at 0.97 Å, facing 1 O at 2.20 Å (O–H···O 154°)"}, "shortest_distances_of_other_pairs_Å": {"Ba–Pd": 3.56}, "lowest_mixture_of_other_formulas": [{"formula": "Ba(OH)2·H2O", "space_group": "Pmc2_1", "share_of_atoms": 0.533, "formation_energy_eV_per_atom": -1.62, "structure_is_from": "the Materials Project"}, {"formula": "Ba(OH)2", "space_group": "P2_1/c", "share_of_atoms": 0.333, "formation_energy_eV_per_atom": -1.939, "structure_is_from": "the Materials Project"}, {"formula": "PdO", "space_group": "P4_2/mmc", "share_of_atoms": 0.133, "formation_energy_eV_per_atom": -0.586, "structure_is_from": "the Materials Project"}], "energy_above_that_mixture_meV_per_atom": -12}, "notes_on_the_results": {"notes": ["Through its 8 O, Ba shares edges with 4 Ba and 1 Pd, and corners with 6 Ba and 3 Pd. Through its 4 O, Pd shares edges with 2 Ba, and corners with 6 Ba.", "The relaxed crystal is itself among the listed phases, one built by analogy with a form of Ba₂MnO₆H₆.", "No moments survive from a start with parallel spins.", "The band gap is indirect, from the zone-boundary point k = (0.5, 0, 0) to a point near k = (0, 0.25, 0). The least direct gap lies at Γ. Here k is in the reciprocal axes of the conventional cell."]}, "run_times": {"relaxation_and_ground_state": ["The learned potential PET-MAD, first guess at the structure, which DFT may not use (30 atoms): 12 s on 4 vCPUs (Intel Xeon).", "r²SCAN single point, 2 runs (30 atoms): 7 s (36 k-points, spin-polarised) and 9 s (120 k-points) on 16 vCPUs (AMD EPYC).", "r²SCAN relaxation (30 atoms, 36 k-points, 7 steps): 13 s on 16 vCPUs (AMD EPYC).", "r²SCAN single point with band energies, 3 runs (30 atoms, 36 k-points): from 9 s (bands at 75 k-points) to 18 s (bands at 10 k-points) on 16 vCPUs, summing to 41 s.", "Together these used 19 vCPU-minutes."]}}